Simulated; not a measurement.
{"formula": "K3CaHP2O8", "space_group": "C2/m", "property": "surface energy and band edges", "of": {"face": "(0 0 1)", "termination": "half a plane of KH, with O at 0.27 Å beneath it as cut"}, "method": {"name": "r²SCAN on a slab, with HSE06 for the band edges that are marked so", "program": "dft", "known_error": "In our tests on ten faces, ionisation energies were on average 0.4 eV off in HSE06 and 0.8 in r²SCAN, and up to 1.1 and 1.7 too low (MgO), and seven faces' affinities 0.3 and 0.4 eV off on average, and up to 0.9 and 1.2; the surface energy is untested."}, "notes": ["The band edges are the crystal's own, and leave out the face's states in the gap.", "The cut leaves half of one plane on each side, and a face that ends in a whole plane can have very different values.", "The cut breaks 24.7 K–O (2.67 to 3.11 Å) and 3.5 H–O (1.21 Å) bonds per nm², for the two new faces together.", "The slab is bare and stoichiometric. A learned potential (PET-OMat) chose its cut and starting positions, from which r²SCAN relaxed it, with its middle held. A reconstruction may have been missed.", "The remaining notes are on the crystal's structure and ground state.", "The gap in r²SCAN is typically 20 to 30% too narrow, by our tests."], "values": {"surface_energy_J_per_m2": 0.47, "ionisation_energy_eV": 5.51, "electron_affinity_eV": -0.34, "ionisation_energy_hse06_eV": 6.34, "electron_affinity_hse06_eV": -0.56, "filled_surface_states_above_valence_top_eV": 0.49, "tensile_surface_stress_averaged_over_directions_N_per_m": 0.2, "outer_atoms_move_out_from_slab_middle_A": {"K": -0.27, "H": 0.1}}, "structure": {"cell": {"a": 9.881, "b": 5.725, "c": 7.398, "beta": 94.57}, "sites": [["K", "2a", 0, 0, 0], ["K", "4i", 0.331, 0, 0.3125], ["Ca", "2c", 0, 0, 0.5], ["H", "2b", 0, 0.5, 0], ["P", "4i", 0.3396, 0, 0.7529], ["O", "4i", 0.1847, 0, 0.7204], ["O", "4i", 0.3789, 0, 0.9627], ["O", "8j", 0.099, 0.2801, 0.3281]], "relaxed_in": "r²SCAN", "starting_structure": "a calculated one from the Materials Project", "slab": {"atoms": 90, "thickness_A": 22.1, "surface_cell": {"a": 5.73, "b": 9.88, "gamma": 90.0}}}, "ground_state": {"method": "r²SCAN", "program": "dft", "energy_above_hull_meV_per_atom": 0, "magnetic_order": "none"}, "notes_on_the_results": {"notes": ["The slab's lowest empty level lies 0.9 eV below the crystal's conduction band. It isn't counted as a state of the face, since it is bound by under 0.7 eV, if at all, and so probably spreads into the vacuum."]}, "run_times": {"this_property": ["The learned potential PET-OMat, first guess at the structure, which DFT may not use (15 atoms): 8 s on 4 vCPUs (AMD EPYC).", "The learned potential PET-OMat, screening and relaxations of candidate slabs, 3 runs (at most 128 atoms): from 2.4 min (1 face) to 21 min (13 faces) on 16 vCPUs (AMD EPYC), summing to 27 min.", "r²SCAN relaxation in a fixed cell, 6 runs (cell with vacuum): from 34 s (45 atoms, 9 k-points, 7 steps) to 2.2 min (90 atoms, 4 k-points, 8 steps) on 16 vCPUs (Intel Xeon), summing to 8.3 min.", "r²SCAN single point, 10 runs: from 8 s (30 atoms, 48 k-points) to 2.3 min (150 atoms, 6 k-points, cell with vacuum) on 16 vCPUs, summing to 7.3 min.", "r²SCAN single point, 2 runs: 14 s (15 atoms, 60 k-points) and 53 s (45 atoms, 6 k-points, cell with vacuum) on 4 vCPUs (Intel Xeon).", "r²SCAN single point with band energies, 3 runs (cell with vacuum): from 2.1 min (75 atoms, 12 k-points, bands at 22 k-points) to 4.0 min (150 atoms, 6 k-points, bands at 14 k-points) on 16 vCPUs (Intel Xeon), summing to 8.2 min.", "r²SCAN single point with band energies, 2 runs (15 atoms, bands at 1 k-point): 9 s (30 k-points) and 10 s (36 k-points) on 4 vCPUs (Intel Xeon).", "HSE06 single point with band energies (15 atoms, 30 k-points, bands at 1 k-point): 11 s on 16 vCPUs (Intel Xeon).", "HSE06 single point, 3 runs (cell with vacuum): from 30 s (45 atoms, 6 k-points) to 5.0 min (90 atoms, 4 k-points) on 16 vCPUs, summing to 9.1 min.", "Together these used 16 vCPU-hours.", "These runs were for 3 cuts of its faces together."]}}